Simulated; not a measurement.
{"formula": "Pd9Bi2Te", "space_group": "P4/mmm", "property": "orbital make-up of the electronic states", "method": {"name": "r²SCAN, with Löwdin's projections of the states", "program": "our DFT code", "known_error": "In our tests on 61 crystals, our DFT code and VASP agreed within 0.05 eV on a centre and 1 point on a share nine times in ten, but another choice of orbitals often changes a share by 10 to 60% of itself, and typically moves a centre by 0.1 eV, or by 0.3 for an early metal's d and 0.7 for a metal's p."}, "notes": ["Our DFT code projects the states on free atoms' orbitals, made orthogonal by Löwdin's method, and our own script averages over energy, so counts and shares are approximate.", "A shell's centre is the mean energy of the middle 80% of its filled states, over all its element's atoms, and its marks are the means around their 10% and 90% points. Its count includes its share of the bonds, so a formally empty shell has one too.", "Energies are from the Fermi level, and states are counted down to −12 eV, or −17 for Bi 6s, Bi 6p, Te 5s and Te 5p. A shell may have gaps between its marks, so its centre is a mean and needn't be a level. Weight in a distant band can pull a mark far out, and the centre too.", "Densities of states are of both spins, and are converged to about 5%, except beside narrow peaks and in dips. Those at the Fermi level are averaged over about 0.1 eV, so beside a steep edge they take in its tail.", "The rest of the states lies in shells that aren't named, such as most elements' outer s, or in no orbital, as between the atoms. Most metals' empty p shells aren't projected on, so their neighbours' counts and shares take in part of that weight.", "These states are calculated without spin–orbit coupling, which would split Bi 6p and Te 5p."], "structure": {"cell": {"a": 4.075, "c": 12.384}, "sites": [["Pd", "1a", 0, 0, 0], ["Pd", "2e", 0, 0.5, 0.5], ["Pd", "2g", 0, 0, 0.3358], ["Pd", "4i", 0, 0.5, 0.1672], ["Bi", "2h", 0.5, 0.5, 0.3299], ["Te", "1c", 0.5, 0.5, 0]], "relaxed_in": "r²SCAN", "starting_structure": "a calculated one from the Alexandria database"}, "values": {"filled_shells": {"Pd 4d": {"electrons_per_atom": 9.3, "centre_eV": -2.76, "lower_mark_eV": -4.7, "upper_mark_eV": -1.1}, "Bi 6s": {"electrons_per_atom": 1.7, "centre_eV": -11.5, "lower_mark_eV": -12.7, "upper_mark_eV": -3.1}, "Bi 6p": {"electrons_per_atom": 2.9, "centre_eV": -4.71, "lower_mark_eV": -6.2, "upper_mark_eV": -1.5}, "Te 5s": {"electrons_per_atom": 1.8, "centre_eV": -12.3, "lower_mark_eV": -13.3, "upper_mark_eV": -4.2}, "Te 5p": {"electrons_per_atom": 4.0, "centre_eV": -4.9, "lower_mark_eV": -6.6, "upper_mark_eV": -0.6}}, "states_at_the_fermi_level_per_eV_per_atom": 0.91, "mean_states_per_eV_per_atom_in_ranges_from_the_fermi_level": {"−1.5 to 0 eV": 0.8, "−0.3 to 0 eV": 0.72, "0 to 0.3 eV": 0.71, "0 to 1.5 eV": 0.44}, "shares_at_the_fermi_level_percent": {"Pd 4d": 60, "Bi 6p": 15, "Te 5p": 14, "Bi 6s": 1, "Te 5s": 1, "the rest": 9}, "states_at_the_fermi_level_per_eV_per_atom_of_its_element": {"Pd 4d": 0.73, "Bi 6s": 0.078, "Bi 6p": 0.81, "Te 5s": 0.064, "Te 5p": 1.54}}, "ground_state": {"method": "r²SCAN", "program": "our DFT code", "energy_above_hull_meV_per_atom": 65, "magnetic_order": "none"}, "notes_on_the_results": {"notes": ["Within 1.5 eV of the Fermi level the density of states, per eV and atom and averaged over about 0.1 eV, is highest (1.93) at the lower end of that range. Within 1.5 eV of the Fermi level it is lowest (0.28) at the upper end of that range."]}, "run_times": {"this_property": ["Our DFT code, r²SCAN single point with density of states (12 atoms, 243 k-points, 1,536-point k-mesh for the density of states): 18 s on 16 vCPUs (AMD EPYC)."]}}